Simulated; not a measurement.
{"title": "A matched pair for the selective deposition of Ru: Ru(chd)(CO)₃, with no inhibitor, on TaN(100) and on SiO₂", "precursor": "Ru(chd)(CO)₃ [tricarbonyl(1,3-cyclohexadiene)ruthenium]", "co-reactant": "H₂ [hydrogen]", "series": ["Selective deposition: Ru(chd)(CO)₃ [tricarbonyl(1,3-cyclohexadiene)ruthenium], with no inhibitor, on two surfaces. The first is each member in turn, and the second is amorphous SiO₂ with 4.1 OH per nm²", "Selective deposition: each precursor, with no inhibitor, on two surfaces. The first is bare cubic TaN(100), distorted, and the second is amorphous SiO₂ with 4.1 OH per nm²"], "method": "Plane-wave PAW DFT, on periodic slabs. Learned potentials quenched any glass and proposed the poses and paths, and r²SCAN+rVV10 refined the lowest, so it gives the structures, bond lengths and charges. The other functionals' energies are single points on those structures, with hybrids only where the slab has a gap. A lower pose or path may exist, and only a few sorts of first reaction were searched.", "known_errors": "Such calculations failed our test of whether they predict a measured selectivity. A kinetic rule, which we fixed beforehand, turned their energies into a call of growth on one surface, on the other, or with no selectivity. It was right for 22 of 50 published cases (44%), where always saying “no selectivity” is right for 25. Of the 25 selective cases it got 6 and had 3 backwards, and it called 9 of the other 25 selective. Where all the functionals agreed it was right for 19 of 38. On 24 further cases it got 11, as does that same guess. This tests the slabs, the energies and that rule together, and says nothing of any one energy's accuracy. The simpler comparisons of rates that are given here weren't tested themselves, and neither they nor the methods' agreement should be read as a forecast of whether or where a film grows. Each surface is one small, ideal patch, which is taken to stay as it is. A rate is that of the most reactive site that was found, however scarce, so a face with few such sites can seem as reactive as one with many. Steps, grain boundaries, dirt, later reactions, the precursor's decomposition in the gas and the growth of nuclei are left out, so a ratio of first steps' rates isn't a film's selectivity. This method's transition states missed our check against measurements: r²SCAN+rVV10 put 18 of 19, mostly of small molecules on silicon and metals, lower against the gas than experiments do, and was off by 0.38 eV on average (76% of their mean size, or 3.7 decades in a rate at 250 °C), and rev-vdW-DF2 by 0.30 eV (59%). A second check judged r²SCAN+rVV10's mean errors by pass marks that we fixed beforehand. Its measurements are mostly of small molecules, and its desorptions mostly of weakly bound ones, near 200 K. The 55 free-energy barriers to desorption from metals were 22% off, mostly too high, which passes, but is no better than guessing one value for all (rev-vdW-DF2 was 30% off, mostly too low, and misses). Without Au and Ag r²SCAN+rVV10's error is 32%, which would miss. The 31 on bare oxides and graphite were 18% off, which passes (rev-vdW-DF2 was 29% off, and misses). The 20 prefactors of desorption were 1.5 decades off, mostly too high, which only just passes, but is no better than guessing one value for all. The 16 free-energy barriers to a first reaction on metals were 26% off, mostly too low, which misses (rev-vdW-DF2 was 26% off, mostly too low, and misses). The 14 free-energy barriers to a layer's decomposition on metals were 51% off, mostly too high, which misses, and is no better than guessing one value for all (rev-vdW-DF2 was 50% off, and misses). The worst was four times too high, in a perfect layer that left its fragments no free site, and 3 more layers gave no value. The 10 chances that a precursor reacts at a collision were 4.2 decades off, too high in 8, which misses, and is no better than guessing one value for all (rev-vdW-DF2 was 4.0 decades off, too high in 8, and misses). About half of those references are our estimates from the dose that saturates a face, whereas the calculation is for its best site. The 12 chances that H₂ or CH₄ reacts at a collision with a metal were 1.6 decades off, too high in 12, which passes (rev-vdW-DF2 was 1.0 decades off, too high in 10, and passes). The 43 full layers' densities were 27% off, which misses. On metals the outcome was right for 42 of 43 molecules that react on heating, and 18 of 27 that leave whole, which misses. Another 5 of its slowest cases hadn't ended. No rate was checked for a precursor of Mo, Ru or Hf, on a native oxide, or for any precursor on a layer. The TaN(100) slab isn't in its lowest form. The values here count from the slab as it was prepared, unless they say otherwise. We didn't test whether a state has taken a lower form. Our TaN(100) has only three planes, which may be too few. The SiO₂ slab isn't in its lowest form. The values here count from the slab as it was prepared, unless they say otherwise.", "definitions": "Energies are electronic ones, in eV, with no zero-point term. A binding energy, a top and a reaction energy count from the surface and the molecule apart, and are negative where they lie lower. A reaction's top is its highest saddle, or what stands in for one, and its products may lie higher still. Its barrier is that top above the whole molecule's bound state, as it's given. No barrier was searched between that state and the gas or a path's start, so the desorption barrier is taken as the binding's size. A reaction's values are those of the site where its path was followed, and its product may lie lower at another. A table of the fastest reaction's rates takes each method's own fastest at each temperature. A star marks what is bound to the surface, and ·H a molecule or ligand that has taken up a hydrogen.", "rates": {"about": "Rates are by transition-state theory, from each named method's energies on r²SCAN+rVV10's structures, with a value for each temperature. The spread is the range of the methods' logarithms. rev-vdW-DF2 and optB88-vdW are close kin, so their agreement shows little. Gases are ideal, with their translation, rigid rotation, symmetry number and spin. Calculated vibrations are r²SCAN+rVV10's harmonic ones, of the whole molecule and of the surface's light atoms that it engages. A small imaginary one counts as real, and any under 50 cm⁻¹ is raised to that. Estimated vibrations come from a rule of ours, which turns a gas's rigid motions into soft vibrations and is fitted to calculated ones, so their prefactors are only typical ones. On 919 calculated states, most of them outside that fit, it misses the free energy's thermal part by 12% on average (about 13-fold in a rate at 280 °C), and by far more with bulky ligands, so it's shifted to match a like calculated state where there is one. Where H₂ meets a precursor's fragment, the estimate for a top or an added product is instead the median of the like calculated ones, which misses those by 7% on average. Every site is taken to cover 0.2 nm², to match the calculated one, to ignore its neighbours and to trap each molecule that strikes it while it's empty. Desorption follows from that by detailed balance. “At once” marks a constant over kT/h, about 10¹³ s⁻¹, where this theory fails and no spread is given. A reaction's rate is how fast an unreacted site is converted for good, if that were its only reaction. A product can fall back until its by-product leaves, or until a further step uses it up, which is assumed to take a second. Only the time that a site spends unreacted is counted, so a rate can exceed that step's. An H atom that splits off an arriving molecule on a metal is assumed not to return. The rate includes the wait for a molecule, so it can't exceed the collisions, and methods that all reach that limit may still differ on the barrier. Tunnelling, other conformers and a weakly bound molecule's free gliding are left out, so the spread isn't the whole error. These are single steps on an ideal face, and not rates of growth.", "celsius": [150, 250, 350], "pressures_Pa": {"precursor": 10, "co-reactant": 100}}, "surfaces": {"TaN(100)": {"is": "bare cubic TaN(100), distorted", "note": "Real cubic TaN has vacancies. This perfect, thin slab distorts, which lifts one top N in four and lowers the energy by about 0.17 eV for each top Ta. That pattern is this cell's, not a measured one, and an adsorbate can change it.", "work_function_eV": {"r²SCAN+rVV10": 3.34}}, "SiO₂": {"is": "amorphous SiO₂ with 4.1 OH per nm²", "note": "This is one patch of 1.5 nm² of one glass, whose sites differ from each other and from other patches'. It has strained small rings, and hollows about 5 Å deep.", "slab's_band_edges_from_the_vacuum_eV": {"r²SCAN+rVV10": {"highest_filled": -8.15, "lowest_empty": -1.93}, "HSE06-D3(BJ)": {"highest_filled": -9.09, "lowest_empty": -1.75}}}}, "precursor_on_the_clean_surfaces": {"TaN(100)": {"cell": "1.54 nm², 96 atoms before the gas, 3×3 k-points and 540 eV", "doubts": ["Some of these results are doubtful; see the notes after them."], "whole_molecule": {"held_by": "6 bonds between its C and the face's Ta and 3 bonds between its O and the face's Ta", "shortest_distances_Å": {"its C to the face's Ta": 2.04, "its O to the face's Ta": 2.12}, "its_most_stretched_bond": "C–O, by 12%", "bader_charge_of_the_bound_molecule_e": -2.31, "binding_energy_eV": {"r²SCAN+rVV10": -3.29, "rev-vdW-DF2": -2.74, "optB88-vdW": -2.9, "spread": "0.55 eV (17%)"}, "vibrations": "calculated", "desorption": {"log10_prefactor_per_second_at_250_C": 21.9, "log10_rate_constant_per_second": {"r²SCAN+rVV10": [-17.1, -9.6, -4.6], "rev-vdW-DF2": [-10.6, -4.3, -0.1], "optB88-vdW": [-12.5, -5.9, -1.4], "spread": [6.5, 5.3, 4.5]}}}, "fastest_reaction_by_r²SCAN+rVV10_at_250_C": {"equation": "Ru(chd)(CO)₃ → C₉H₇O₃Ru* + H*, by C–H scission, on the face's metal atoms", "doubts": ["Some of these results are doubtful; see the notes after them."], "sort": "scission of one of its C–H bonds on the face's metal atoms", "lengths_at_its_top_Å": {"C–H, parting": 1.63}, "bader_charge_of_the_gas's_atoms_at_its_end_e": -2.76, "barrier_eV": {"r²SCAN+rVV10": 1.38, "rev-vdW-DF2": 1.29, "optB88-vdW": 1.25, "spread": "0.13 eV (9%)"}, "top_eV": {"r²SCAN+rVV10": -1.9, "rev-vdW-DF2": -1.44, "optB88-vdW": -1.65, "spread": "0.46 eV (24%)"}, "reaction_energy_eV": {"r²SCAN+rVV10": -3.02, "rev-vdW-DF2": -2.44, "optB88-vdW": -2.64, "spread": "0.58 eV (19%)"}, "vibrations": "calculated", "log10_prefactor_per_second_at_250_C": 13.2, "notes_on_the_results": {"doubts": ["By r²SCAN+rVV10 at 250 °C its H could return within a second, so its rate holds only if that H is carried off."]}}, "log10_rate_of_the_fastest_reaction_per_site_per_second": {"r²SCAN+rVV10": [-1.1, 1.6, 3.4], "rev-vdW-DF2": [0.0, 2.5, 3.9], "optB88-vdW": [0.5, 2.9, 4.0], "spread": [1.6, 1.3, 0.6]}, "other_reactions": [{"equation": "Ru(chd)(CO)₃ → Ru(chd)(CO)₂* + CO*", "doubts": ["Some of these results are doubtful; see the notes after them."], "r²SCAN+rVV10": {"top_eV": -2.59, "reaction_energy_eV": -2.84}, "notes_on_the_results": {"doubts": ["At 250 °C its product mostly falls back.", "Its saddle is very loose, or another motion's.", "Its reaction energy is that of a lower form of the product, to which no way was calculated."]}}, {"equation": "Ru(chd)(CO)₃ → RuC₉H₈O₃*, with new covalent bonds", "r²SCAN+rVV10": {"reaction_energy_eV": -2.9}, "notes_on_the_results": {"doubts": ["At 250 °C its product mostly falls back."]}}], "notes_on_the_results": {"doubts": ["The single point of the bound molecule has a force of 0.21 eV/Å, where the run that made its structure had 0.02. That run had no spin, and the single point has moments."]}}, "SiO₂": {"cell": "1.45 nm², 101 atoms before the gas, 1×1 k-points and 540 eV", "whole_molecule": {"held_by": "2 hydrogen bonds between its O and the face's H", "shortest_distances_Å": {"its O to the face's H": 1.79}, "bader_charge_of_the_bound_molecule_e": 0.03, "binding_energy_eV": {"r²SCAN+rVV10": -0.96, "rev-vdW-DF2": -0.81, "optB88-vdW": -1.17, "HSE06-D3(BJ)": -1.04, "ωB97M-V": -0.96, "spread": "0.36 eV (37%)"}, "vibrations": "calculated", "desorption": {"log10_prefactor_per_second_at_250_C": 19.0, "log10_rate_constant_per_second": {"r²SCAN+rVV10": [8.9, 10.8, 12.1], "rev-vdW-DF2": [10.7, 12.3, "at once"], "optB88-vdW": [6.4, 8.8, 10.4], "HSE06-D3(BJ)": [7.9, 10.1, 11.5], "ωB97M-V": [8.9, 10.8, 12.1], "spread": [4.3, 3.5, null]}}}, "fastest_reaction_by_r²SCAN+rVV10_at_250_C": {"equation": "Ru(chd)(CO)₃ → Ru(chd)(CO)₂* + CO", "doubts": ["Some of these results are doubtful; see the notes after them."], "sort": "loss of its CO to the gas", "lengths_at_its_top_Å": {"Ru–C, parting": 3.04, "Ru–O, forming": 2.7}, "barrier_eV": {"r²SCAN+rVV10": 1.84, "rev-vdW-DF2": 1.8, "optB88-vdW": 1.75, "HSE06-D3(BJ)": 1.83, "ωB97M-V": 1.55, "spread": "0.29 eV (16%)"}, "top_eV": {"r²SCAN+rVV10": 0.87, "rev-vdW-DF2": 0.99, "optB88-vdW": 0.58, "HSE06-D3(BJ)": 0.79, "ωB97M-V": 0.59, "spread": "0.41 eV (47%)"}, "reaction_energy_with_the_by_product_in_the_gas_eV": {"r²SCAN+rVV10": 0.91, "rev-vdW-DF2": 0.96, "optB88-vdW": 0.65, "HSE06-D3(BJ)": 0.76, "ωB97M-V": 0.55, "spread": "0.41 eV (45%)"}, "the_same_with_the_product_settled_to_a_lower_form_which_the_rates_do_not_use_eV": {"r²SCAN+rVV10": 0.72, "rev-vdW-DF2": 0.78, "optB88-vdW": 0.41, "HSE06-D3(BJ)": 0.58, "ωB97M-V": 0.39, "spread": "0.39 eV (54%)"}, "desorption_barrier_of_the_by_product_eV": {"r²SCAN+rVV10": 0.13, "rev-vdW-DF2": 0.11, "optB88-vdW": 0.16, "HSE06-D3(BJ)": 0.14, "ωB97M-V": 0.12, "spread": "0.05 eV (38%)"}, "vibrations": "calculated and estimated", "log10_prefactor_per_second_at_250_C": 14.9, "notes_on_the_results": {"doubts": ["Another proposed path, which might be lower, came to nothing in DFT."]}}, "log10_rate_of_the_fastest_reaction_per_site_per_second": {"r²SCAN+rVV10": [-8.2, -9.3, -7.9], "rev-vdW-DF2": [-10.3, -10.4, -8.8], "optB88-vdW": [-5.8, -6.6, -5.6], "HSE06-D3(BJ)": [-9.1, -8.5, -7.2], "ωB97M-V": [-7.9, -6.6, -5.6], "spread": [4.5, 3.8, 3.2]}, "other_reactions": [{"equation": "O–H* + Ru(chd)(CO)₃ → O–Ru(CO)₃(chd·H)*", "doubts": ["Its top is the highest structure on the lowest way through all that DFT's search calculated, and may be no true saddle."], "r²SCAN+rVV10": {"top_eV": -0.08, "reaction_energy_eV": -0.69}, "notes_on_the_results": {"doubts": ["At 250 °C its product mostly falls back."]}}]}}, "co_reactant_on_the_clean_surface": {"TaN(100)": {"cell": "1.54 nm², 96 atoms before the gas, 3×3 k-points and 510 eV", "doubts": ["Some of these results are doubtful; see the notes after them."], "whole_molecule": {"held_by": "no bond or hydrogen bond, going by distances", "shortest_distances_Å": {"its H to the face's Ta": 2.24}, "bader_charge_of_the_bound_molecule_e": 0.0, "binding_energy_eV": {"r²SCAN+rVV10": -0.19, "rev-vdW-DF2": -0.08, "optB88-vdW": -0.08, "spread": "0.11 eV (58%)"}, "vibrations": "calculated", "desorption": {"log10_rate_constant_per_second": {"r²SCAN+rVV10": ["at once", "at once", "at once"], "rev-vdW-DF2": ["at once", "at once", "at once"], "optB88-vdW": ["at once", "at once", "at once"]}}}, "fastest_reaction_by_r²SCAN+rVV10_at_250_C": {"equation": "H₂ → H* + H*, on the face's metal atoms", "doubts": ["Some of these results are doubtful; see the notes after them."], "sort": "scission of its H–H bond on the face's metal atoms", "lengths_at_its_top_Å": {"H–H, parting": 1.07}, "bader_charge_of_the_gas's_atoms_at_its_end_e": -0.92, "barrier_eV": {"r²SCAN+rVV10": 0.33, "rev-vdW-DF2": 0.38, "optB88-vdW": 0.4, "spread": "0.07 eV (21%)"}, "top_eV": {"r²SCAN+rVV10": 0.13, "rev-vdW-DF2": 0.3, "optB88-vdW": 0.32, "spread": "0.19 eV (146%)"}, "reaction_energy_eV": {"r²SCAN+rVV10": -1.17, "rev-vdW-DF2": -0.83, "optB88-vdW": -0.94, "spread": "0.34 eV (29%)"}, "vibrations": "calculated", "log10_prefactor_per_second_at_250_C": 12.2, "notes_on_the_results": {"doubts": ["By r²SCAN+rVV10 at 250 °C its H could return within a second, so its rate holds only if that H is carried off."]}}, "log10_rate_of_the_fastest_reaction_per_site_per_second": {"r²SCAN+rVV10": [2.4, 2.7, 2.9], "rev-vdW-DF2": [0.4, 1.1, 1.5], "optB88-vdW": [0.2, 0.9, 1.4], "spread": [2.2, 1.8, 1.5]}, "other_reactions": [{"equation": "H₂ → H* + H*, with one H going to the face's N", "r²SCAN+rVV10": {"top_eV": 0.4, "reaction_energy_eV": -0.54}, "notes_on_the_results": {"doubts": ["At 250 °C its product mostly falls back."]}}], "notes_on_the_results": {"doubts": ["The single point of the bound molecule has a force of 0.13 eV/Å, where the run that made its structure had 0.02. That run had no spin, and the single point has moments."]}}}, "co_reactant_on_what_the_precursor_leaves_at_250_C": {"SiO₂": {"the_fragment": "It's the product of Ru(chd)(CO)₃ → Ru(chd)(CO)₂* + CO. The fragment is taken as given. By r²SCAN+rVV10 at 250 °C and 10 Pa it forms at 10^-9.3 s⁻¹ for each site. That first reaction has doubts of its own. An atom that is called the face's may be the fragment's.", "cell": "1.45 nm², 120 atoms before the gas, 1×1 k-points and 540 eV", "whole_molecule": {"held_by": "no bond or hydrogen bond, going by distances", "shortest_distances_Å": {"its H to the face's H": 2.26}, "bader_charge_of_the_bound_molecule_e": 0.0, "binding_energy_eV": {"r²SCAN+rVV10": -0.07, "rev-vdW-DF2": -0.02, "optB88-vdW": -0.06, "HSE06-D3(BJ)": -0.05, "spread": "0.05 eV"}, "vibrations": "calculated", "desorption": {"log10_rate_constant_per_second": {"r²SCAN+rVV10": ["at once", "at once", "at once"], "rev-vdW-DF2": ["at once", "at once", "at once"], "optB88-vdW": ["at once", "at once", "at once"], "HSE06-D3(BJ)": ["at once", "at once", "at once"]}}}, "fastest_reaction_by_r²SCAN+rVV10_at_250_C": {"equation": "Ru(chd)(CO)₂* + H₂ → Ru(chd)(CO)₂(H₂), which leaves the face", "doubts": ["Its top is the highest structure on the lowest way through all that DFT's search calculated, and may be no true saddle.", "Some of these results are doubtful; see the notes after them."], "sort": "displacement of the whole fragment from the face", "lengths_at_its_top_Å": {"Ru–O, parting": 2.81, "Ru–H, forming": 4.27}, "barrier_eV": {"r²SCAN+rVV10": 0.12, "rev-vdW-DF2": 0.05, "optB88-vdW": 0.05, "HSE06-D3(BJ)": 0.09, "spread": "0.07 eV (58%)"}, "top_eV": {"r²SCAN+rVV10": 0.05, "rev-vdW-DF2": 0.02, "optB88-vdW": -0.01, "HSE06-D3(BJ)": 0.04, "ωB97M-V": 0.11, "spread": "0.12 eV"}, "reaction_energy_with_the_by_product_in_the_gas_eV": {"r²SCAN+rVV10": 0.48, "rev-vdW-DF2": 0.43, "optB88-vdW": 0.81, "HSE06-D3(BJ)": 0.48, "ωB97M-V": 0.46, "spread": "0.38 eV (79%)"}, "desorption_barrier_of_the_by_product_eV": {"r²SCAN+rVV10": 1.04, "rev-vdW-DF2": 0.93, "optB88-vdW": 1.27, "HSE06-D3(BJ)": 1.14, "ωB97M-V": 1.02, "spread": "0.34 eV (33%)"}, "vibrations": "calculated and estimated", "log10_prefactor_per_second_at_250_C": 13.3, "notes_on_the_results": {"doubts": ["An approximate top stands in for its transition state, so its rate is rough.", "Its top has no imaginary vibration among the atoms that were moved, so it's very flat, or needs more of the face to move."]}}, "log10_rate_of_the_fastest_reaction_per_site_per_second": {"r²SCAN+rVV10": [3.3, 3.9, 4.2], "rev-vdW-DF2": [3.7, 4.2, 4.5], "optB88-vdW": [-0.7, 1.1, 2.3], "HSE06-D3(BJ)": [3.4, 3.9, 4.3], "spread": [4.4, 3.1, 2.2]}, "other_reactions": [{"equation": "Ru(chd)(CO)₂* + H₂ → RuH(CO)₂(chd·H)*, and then RuC₈H₁₀O₂ leaves to the gas", "doubts": ["Its top is the highest structure on the lowest way through all that DFT's search calculated, and may be no true saddle.", "Some of these results are doubtful; see the notes after them."], "r²SCAN+rVV10": {"top_eV": 0.05, "reaction_energy_with_the_by_product_in_the_gas_eV": 0.32}, "notes_on_the_results": {"doubts": ["A stretch of that way, between two like minima, has no located saddle, and a higher one may lie there.", "Its top has no imaginary vibration among the atoms that were moved, so it's very flat, or needs more of the face to move.", "Its by-product was taken away and the rest relaxed. A short scan of any bond that held it met nothing harder than the reaction itself, but no saddle was searched for, so the rate is an upper limit."]}}, {"equation": "Ru(chd)(CO)₂* + H₂ → Ru(chd)(CO)(H₂)* + CO", "doubts": ["Its top is the highest structure on the lowest way through all that DFT's search calculated, and may be no true saddle."], "r²SCAN+rVV10": {"top_eV": 1.33, "reaction_energy_with_the_by_product_in_the_gas_eV": 1.51}, "notes_on_the_results": {"doubts": ["At its path's end the fragment's metal has lost its last bond to the face, which the equation doesn't show."]}}]}}, "comparison": {"about": "These are calculated steps on ideal slabs, and no forecast of whether or where a film grows, even where the methods agree. A rule that we built on such steps called 22 of 50 published cases of selective deposition rightly (44%), where always saying “no selectivity” gets 25. What follows comes from the same states as the rates above. The precursor's uptake is how often an empty site gains it for at least a second. Where the bound molecule stays that long, every collision is assumed to count, less any that a calculated saddle before that state turns back. Otherwise it's the collisions times the chance of its likeliest reaction that leaves its central atom there. It has a range where a product can fall back or carry that atom off, or where the whole molecule, if it ignored its neighbours, would fill most sites but leaves within a second, as the further step that uses that state up takes a second or no time. Where r²SCAN+rVV10 has a by-product leave within that second, its calculated exit is the further step, and gives no range.", "log10_of_the_precursor's_uptake_on_TaN(100)_over_that_on_SiO₂": {"r²SCAN+rVV10": ["4.6 to 12.4", "4.8 to 13.5", "4.9 to 12.0"], "rev-vdW-DF2": ["5.1 to 14.5", "5.2 to 14.6", "5.3 to 12.9"], "optB88-vdW": ["1.5 to 10.0", "2.3 to 10.7", "2.8 to 9.7"], "spread": [4.5, 3.9, 3.2]}, "at_250_C": "By r²SCAN+rVV10, on TaN(100) the precursor binds by 3.3 eV and stays, and is assumed to be taken up at every collision, which is an upper limit, as any barrier on its way in is left out. On SiO₂ the precursor is taken up by reacting (Ru(chd)(CO)₃ → Ru(chd)(CO)₂* + CO), at about 10^-9 s⁻¹, or at very roughly 10^-1 s⁻¹ if the product of another path (O–H* + Ru(chd)(CO)₃ → O–Ru(CO)₃(chd·H)*), which can fall back, is used up at once. On SiO₂ that reaction may have an easier way than the one that is given, so the rate may be too low. Its calculated uptake is at least tenfold faster on TaN(100) by all 3 methods."}, "run_times": {"about": "Measured hours of all the calculations that this pair draws on, most of which other records share. A card is a GPU.", "programs": ["dft", "dft", "PET-MAD-S 1.6.0", "dft-python", "simple-dftd3 1.7"], "r²SCAN+rVV10": {"core_hours": 3363.94}, "rev-vdW-DF2": {"core_hours": 155.33}, "optB88-vdW": {"core_hours": 173.42}, "HSE06-D3(BJ)": {"core_hours": 37.26, "card_hours": 0.05}, "ωB97M-V": {"core_hours": 113.92, "card_hours": 0.11}, "searches, and other runs": {"core_hours": 888.24, "card_hours": 0.19}}}